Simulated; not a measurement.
{"formula": "Rb2PtCl6", "space_group": "Fm-3m", "property": "point defect", "of": {"defect": "O on Cl's site"}, "method": {"name": "r²SCAN+rVV10 supercell at one k-point, searched from several starting structures in PBEsol, corrected for its size, and set against HSE06's band edges", "program": "VASP 6.6.1, with our DFT code for the band edges and the permittivity, our DFT code for the search for higher spins, and pydefect 0.10.1 for the correction", "known_error": "Twenty-four acceptors' levels were 0.26 eV from measured ones on average, and mostly too deep; formation energies were 0.5 eV off for Schottky and Frenkel pairs, nearly all in halides, and a like calculation of neutral oxygen vacancies was 0.8 eV off."}, "notes": ["Charges from +1 to −1 were calculated, in a supercell of 54 atoms whose images lie 12.0 Å apart. There, at one mean-value k-point, away from Γ, VASP relaxed eleven defect structures with PBEsol, and then, with r²SCAN+rVV10, the best at each charge that the defect held. A relaxation stops, often at its first step in the second functional, once it is predicted to gain under 4 meV more in the first or 8 meV in the second, and that gain is counted. One that runs out of steps may have up to 50 meV left. The size correction (after Kumagai and Oba) uses a static permittivity of 5.4.", "Cl₂ and O₂ are taken as no richer than at 1000 K and 1 bar, and all else is at 0 K.", "The remaining notes are on the crystal's structure and ground state.", "In our tests on compounds of Rh, Ir, Pd, Pt or Au with oxygen or a halogen, the gap in r²SCAN+rVV10 was typically 30 to 50% narrower than HSE06's, which may itself be too wide.", "With spin–orbit coupling a gap in r²SCAN+rVV10 is usually too narrow, so it needn't be nearer the real one than the gap without."], "caution": "Some of these results are doubtful; see the notes after them.", "structure": {"cell": {"a": 9.824}, "sites": [["Rb", "8c", 0.25, 0.25, 0.25], ["Pt", "4a", 0, 0, 0], ["Cl", "24e", 0.2374, 0, 0]], "relaxed_in": "r²SCAN+rVV10", "starting_structure": "a measured one from the Crystallography Open Database"}, "values": {"host_band_gap_eV": 3.15, "stable_charges": null, "transition_levels": [{"charges": "+1/0", "above_valence_band_eV": null, "below_conduction_band_eV": null}, {"charges": "0/-1", "above_valence_band_eV": 3.07, "below_conduction_band_eV": 0.09}], "formation_energy_with_fermi_level_at_valence_band_top_eV": {"+1": null, "0": 1.65, "-1": 4.72}, "formation_energy_with_fermi_level_in_mid_gap_eV": 1.65, "growth_for_these_energies": {"favours_the_defect": "most", "chemical_potentials_from_elements_at_0_K_eV": {"O": -1.1, "Cl": -1.22}, "in_equilibrium_with": ["O₂ gas at 1000 K and 1 bar", "elemental Pt", "solid RbCl from the Materials Project"]}, "unpaired_electrons": {"+1": 2, "0": 1, "-1": 0}}, "ground_state": {"method": "r²SCAN+rVV10", "program": "our DFT code", "energy_above_hull_meV_per_atom": 0, "magnetic_order": "none"}, "notes_on_the_results": {"notes": ["Aligned by the mean electrostatic potential, HSE06's valence-band top lies 0.74 eV below r²SCAN+rVV10's, and its conduction-band bottom 0.41 eV above r²SCAN+rVV10's, whose gap is 2.01 eV with the supercell's settings. These values leave out spin–orbit coupling, which narrows the ground state's gap by 0.14 eV. Unless it is said below, a deep level stays put while those edges move, so its depth changes by that edge's shift.", "At a charge of −1, it has 1 Pt at 1.97 Å, where Cl had 1 Pt at 2.33 Å, and lies 0.4 Å off the site. At a charge of 0, with one unpaired electron and 85% of the atoms' spin on one O, it has 1 Pt at 1.92 Å, where Cl had 1 Pt at 2.33 Å, and lies 0.4 Å off the site. At a charge of +1, with two unpaired electrons and 83% of the atoms' spin on one O and one Pt, it has 1 Pt at 1.85 Å, where Cl had 1 Pt at 2.33 Å, and lies 0.4 Å off the site.", "Where a closed shell's last filled and first empty orbitals lay close in energy and were at least partly localised, our DFT code relaxed it in r²SCAN+rVV10 both without spin and as a triplet. For the charge of −1, where they lay 0.19 eV apart, the triplet lies 0.55 eV higher than the closed shell once the spread carriers have moved with the band edges (0.14 eV higher before). No state with opposed spins and no net moment was sought.", "This method gives each carrier all of its band edge's move from r²SCAN to HSE06, or none of it, though a carrier may really take a part. Carriers that several atoms near the defect share are given none, which may leave the calculated state too low at a charge of +1. So the energy at a charge of +1 turns on that, and isn't settled. That leaves the list of stable charges and the level (+1/0) unsettled.", "These numbers aren't settled, and are only for information. The charges that came out stable are +1, 0 and −1. With the Fermi level at the valence-band top, the formation energy came out at 0.98 eV at a charge of +1. Counted from the valence-band top, the runs put the level (+1/0) at 0.68 eV.", "The level (0/−1) lies inside r²SCAN's own conduction band, and would leave the gap if it moved with that edge to HSE06's. The level (0/−1) lies so near the conduction-band bottom that the charge −1 may not be stable. By this method, the last electron at a charge of −1 is bound hardly more deeply, if at all, than one that traps itself in the perfect crystal, which gains 0.26 eV with its self-interaction avoided. So it may belong or pass to the host, and that charge may not be stable. Each charge's spin was chosen at a k-point that splits degenerate levels, and in PBEsol unless another came close there or a triplet was run as above, so a higher one may be the true one. Only the nearest neighbours are listed, so longer bonds may be left out. In such a compound of Pt, HSE06's gap may be too wide as well as too narrow, and the levels' depths err with it. The edges' error also passes into the formation energies of charged states, and of those with a shallow or localised carrier."]}, "run_times": {"this_property": ["Our DFT code, r²SCAN single point, 2 runs (9 atoms): 5 s (4×4×4 k-mesh) and 9 s (6×6×6 k-mesh) on 4 vCPUs (AMD EPYC).", "Our DFT code, r²SCAN single point with band energies, 2 runs (9 atoms, 4×4×4 k-mesh): 6 s (bands at 3 k-points) and 9 s (bands at 20 k-points) on 4 vCPUs (AMD EPYC).", "Our DFT code, HSE06 single point (9 atoms, 4×4×4 k-mesh): 18 s on 16 vCPUs (AMD EPYC).", "Our DFT code, r²SCAN single point with band energies (9 atoms, 5×5×5 k-mesh, bands at 4 k-points): 9 s on 4 vCPUs (AMD EPYC).", "Our DFT code, r²SCAN DFPT Γ-point phonons, permittivity and Born charges with their ground state (9 atoms, 4×4×4 k-mesh, further k-points of its own for the field's response): 18 s on 16 vCPUs (AMD EPYC).", "pydefect, finite-size charge corrections, 11 runs: 2 to 4 s each on 4 vCPUs, summing to 26 s.", "Our DFT code, r²SCAN+rVV10 relaxation of a supercell's atoms, to compare its spins, 2 runs (54 atoms, 1 k-point): 2.8 min (2 steps) and 20 min (spin-polarised, 5 steps) on 4 vCPUs (Intel Xeon).", "Its runs, timed or not, include those on the perfect crystal, and any on an element, but not those behind its hull of competing phases."]}}